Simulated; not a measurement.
{"material": "amorphous SiO₂/largely crystalline HfO₂ with an oxide layer of 50% Mg and 50% W", "family": "dipole layers between amorphous silica and largely crystalline hafnia", "design": {"dopant": "Mg", "codopant": "W", "share": 50}, "added_cations_1e14_per_cm2": {"Mg": 3.63, "W": 3.63}, "method": "Learned potentials made this structure. NEP89 quenched the two films, and PET-MAD relaxed them, and then, with every mass set to 25 u, melted the middle of the stack at 5000 K, held it at 3200 K for 4.5 ps, cooled it to 1400 K in 9 ps and then to 100 K, and relaxed it. r²SCAN at 500 eV (PAW, Γ point, dipole correction) then relaxed it for up to 12 steps, towards 0.12 eV/Å. Atoms tagged 0 stayed where the potentials put them, and those tagged 2 moved as one body. The undoped stacks' and crystalline oxides' values were calculated beforehand in the DFT code, with the same PAW files. A threshold shift is the vacuum step of a blank, which is the same stack with a layer of HfO₂, less this stack's.", "check_against_measurements": "This method missed its check: for six elements, differences between mean shifts were 0.32 V off, where 0.25 was allowed and predicting no change gives 0.44. That supports a large change's direction, and not its size. The other quantities are unchecked. No measured shift was compared for W.", "limits": "There is no silicon channel, gate metal or fixed charge, and the layer was put at the interface by hand. The potentials have no explicit long-range electrostatics. PET-MAD's energies favour large dipoles more than r²SCAN's do, so it probably exaggerates differences between layers. The slab's free faces can set its gap. The melt's height is fixed by an assumed volume for each oxide, which the added thickness mostly repeats.", "note": "This is one small glass. Its step scatters from glass to glass by 0.6 to 1.2 V, depending on the layer, so only the mean of many is a prediction. A state's shares are as the DFT code divides it among the atoms, and another division would give other shares.", "zero_of_the_shifts": "The blank only adds HfO₂ to HfO₂, which should shift nothing, yet its vacuum step lies 0.26 ± 0.05 V from that of the stack with no layer, for an unknown cause. So the zero of these shifts is unsure by about that much, and those from the blank were mostly more negative than the measured ones. This layer's mean shift is negative from the blank and positive from the stack with no layer, so the calculation doesn't show which way it moves a threshold.", "threshold_shift_of_all_cells_V": {"mean": -0.218, "standard_error": 0.084, "cells": 128, "mean_from_the_stack_with_no_layer": 0.047}, "r2SCAN": {"vacuum_step_hafnia_less_silica_eV": -0.172, "slab_gap_eV": 2.828, "highest_filled_state_shares": {"O": 0.94, "Si": 0.0, "Hf": 0.05, "Mg": 0.0, "W": 0.0}, "lowest_empty_state_shares": {"O": 0.38, "Si": 0.0, "Hf": 0.09, "Mg": 0.0, "W": 0.53}, "threshold_shift_V": -0.282, "largest_force_left_eV_per_angstrom": 0.098, "dopants": {"Mg": {"effective_coordination_number": 4.54, "oxygen_bond_angstrom": 2.015, "share_of_its_oxygens_on_Si": 0.12, "share_of_its_oxygens_on_Hf": 0.5}, "W": {"effective_coordination_number": 4.74, "oxygen_bond_angstrom": 1.851, "share_of_its_oxygens_on_Si": 0.19, "share_of_its_oxygens_on_Hf": 0.48}}, "Si_O_Si_bridges": 45, "oxygens_on_one_Si": 6, "O_O_bonds": 0}, "structure_from_the_learned_potentials": {"cell_angstrom": [10.5, 10.5, 30.0], "elements": "O O Si Si Si O O O Si O O Si O O Si O Si O Si Si O O O O O Si O Si O O O O Si O Si Si O O Si O O O O Si O O O O O O Si O O Si O O O O O O Si O Si O Si Si O O O Si Si O O O O O O O Hf O O Hf O Hf O Hf Hf O Hf O Hf Hf O O Hf O O O Hf O O O O O O Hf O O Hf O O Hf O O Hf O Hf O Hf O Hf Hf Hf O Hf O Hf O O O Hf O O O O O O O O O Hf O O Hf O O O O O O Mg W O O O Mg Mg W Mg W O O O O W O O O", "tags": "111000111001100110111010000111100000001000100111101011110011111010111000221111211121221112211211222122211221112111112111122122111212121122111112111111111111111111111111", "positions_angstrom": [[3.992, 9.181, 10.503], [7.533, 2.454, 11.832], [0.874, 6.406, 11.128], [5.177, 0.056, 7.11], [10.236, 8.836, 7.496], [8.065, 0.122, 8.809], [1.515, 2.506, 10.584], [1.666, 10.312, 10.703], [4.783, 0.932, 14.25], [1.141, 4.42, 7.89], [4.697, 5.555, 5.93], [1.024, 3.368, 11.911], [0.878, 0.3, 15.32], [2.021, 5.082, 5.525], [1.091, 3.98, 6.323], [3.369, 9.076, 16.896], [2.569, 9.104, 11.339], [6.965, 6.523, 7.073], [9.047, 10.008, 9.923], [4.867, 4.573, 9.79], [0.963, 6.259, 9.528], [5.476, 10.496, 8.673], [8.11, 6.767, 9.495], [4.266, 1.364, 6.711], [8.49, 2.088, 7.08], [3.159, 6.142, 6.055], [2.283, 10.496, 5.74], [4.808, 0.038, 10.117], [1.314, 4.984, 11.791], [9.484, 0.796, 10.797], [5.274, 5.805, 10.769], [9.384, 10.019, 6.7], [2.674, 8.983, 6.253], [4.204, 9.258, 6.831], [2.622, 1.268, 6.723], [8.585, 3.684, 6.737], [8.774, 4.814, 7.917], [2.877, 6.382, 7.642], [2.173, 1.18, 9.927], [6.706, 0.15, 6.504], [2.934, 7.616, 5.371], [1.292, 8.655, 7.085], [9.207, 1.031, 13.337], [8.154, 0.487, 7.231], [1.854, 2.555, 6.145], [8.386, 8.925, 10.935], [3.242, 4.688, 9.567], [3.65, 7.532, 14.859], [5.373, 3.246, 10.619], [9.471, 7.399, 7.303], [5.972, 2.099, 11.629], [7.084, 4.106, 6.146], [7.35, 6.745, 12.058], [9.018, 1.854, 11.927], [5.989, 0.555, 11.084], [1.873, 7.648, 11.371], [10.009, 3.853, 5.89], [5.543, 4.683, 8.293], [5.056, 9.833, 14.053], [9.863, 6.782, 11.542], [8.428, 7.3, 10.986], [2.868, 9.302, 12.915], [4.108, 8.569, 13.685], [2.164, 1.002, 8.283], [5.771, 6.335, 12.218], [2.068, 5.464, 8.706], [9.909, 3.185, 11.89], [3.746, 1.254, 10.251], [5.283, 1.971, 13.085], [8.352, 6.4, 7.936], [6.032, 5.204, 6.82], [10.206, 9.215, 9.077], [9.39, 3.403, 22.984], [1.884, 10.264, 22.365], [9.993, 2.003, 20.823], [0.297, 0.224, 18.744], [7.701, 7.117, 19.345], [0.359, 2.989, 15.779], [3.327, 8.664, 22.814], [1.267, 6.711, 15.628], [5.085, 5.848, 21.744], [1.579, 10.192, 20.339], [9.969, 8.747, 24.629], [5.897, 3.744, 21.756], [1.915, 1.669, 24.29], [3.096, 1.627, 22.627], [4.839, 9.727, 18.231], [2.604, 5.311, 20.684], [6.226, 2.483, 16.936], [4.144, 3.446, 22.78], [8.702, 1.484, 22.779], [1.269, 6.873, 20.41], [10.283, 6.639, 18.945], [6.826, 4.82, 23.524], [5.98, 0.158, 21.727], [9.106, 5.282, 15.304], [9.781, 7.097, 22.743], [7.228, 7.81, 24.555], [5.952, 6.684, 23.604], [3.061, 0.063, 18.96], [9.895, 10.239, 22.489], [1.52, 3.619, 22.49], [1.996, 8.715, 24.444], [6.741, 2.188, 22.617], [6.09, 8.451, 17.279], [0.641, 6.99, 24.204], [1.738, 6.879, 22.505], [2.186, 1.752, 20.723], [6.02, 7.306, 20.577], [7.464, 3.311, 15.577], [1.907, 5.094, 24.513], [3.815, 2.136, 19.191], [8.04, 2.275, 17.872], [5.421, 1.078, 18.295], [9.79, 8.599, 18.46], [2.774, 8.473, 20.823], [8.735, 5.307, 22.745], [2.371, 6.86, 18.581], [0.875, 3.428, 20.399], [8.308, 9.814, 18.689], [8.9, 1.1, 19.252], [3.038, 5.24, 22.805], [0.527, 3.452, 24.184], [2.328, 3.548, 18.899], [8.397, 8.607, 23.15], [9.911, 1.487, 24.472], [9.174, 3.766, 16.608], [10.343, 5.18, 21.041], [5.385, 6.409, 18.828], [7.394, 10.4, 23.148], [3.736, 5.098, 18.761], [9.931, 5.278, 24.525], [6.247, 6.046, 15.988], [5.412, 8.455, 22.367], [7.468, 7.067, 22.041], [0.224, 8.674, 20.303], [3.957, 6.83, 23.865], [4.323, 0.088, 23.052], [3.616, 5.956, 16.815], [7.686, 4.583, 20.978], [8.888, 5.282, 19.488], [5.583, 9.237, 20.018], [4.822, 3.798, 20.015], [0.703, 10.337, 24.078], [0.913, 8.61, 17.228], [9.703, 8.666, 14.304], [10.042, 3.801, 18.694], [5.541, 1.244, 15.619], [1.534, 2.795, 13.309], [3.204, 1.216, 14.382], [9.86, 7.03, 15.384], [6.949, 6.862, 17.43], [7.668, 0.802, 20.758], [8.688, 0.139, 16.004], [4.68, 1.499, 20.969], [7.315, 4.957, 14.561], [4.373, 5.609, 15.0], [9.76, 10.4, 14.693], [1.731, 0.008, 17.184], [2.477, 7.424, 16.701], [4.701, 3.564, 17.602], [7.828, 5.058, 17.772], [5.7, 5.297, 13.462], [8.573, 7.547, 16.902], [2.103, 2.538, 15.205], [3.114, 3.962, 15.157], [4.914, 7.639, 12.626], [2.56, 1.809, 16.821]]}, "structure_after_r2SCAN": {"cell_angstrom": [10.5, 10.5, 30.0], "elements": "O O Si Si Si O O O Si O O Si O O Si O Si O Si Si O O O O O Si O Si O O O O Si O Si Si O O Si O O O O Si O O O O O O Si O O Si O O O O O O Si O Si O Si Si O O O Si Si O O O O O O O Hf O O Hf O Hf O Hf Hf O Hf O Hf Hf O O Hf O O O Hf O O O O O O Hf O O Hf O O Hf O O Hf O Hf O Hf O Hf Hf Hf O Hf O Hf O O O Hf O O O O O O O O O Hf O O Hf O O O O O O Mg W O O O Mg Mg W Mg W O O O O W O O O", "tags": "111000111001100110111010000111100000001000100111101011110011111010111000221111211121221112211211222122211221112111112111122122111212121122111112111111111111111111111111", "positions_angstrom": [[3.986, 9.318, 10.442], [7.651, 2.64, 11.388], [0.959, 6.568, 11.097], [5.177, 0.056, 7.11], [10.236, 8.836, 7.496], [8.065, 0.122, 8.809], [1.592, 2.68, 10.454], [1.678, 10.478, 10.719], [5.035, 1.286, 14.259], [1.141, 4.42, 7.89], [4.697, 5.555, 5.93], [1.111, 3.564, 11.766], [1.092, 1.012, 15.196], [2.021, 5.082, 5.525], [1.091, 3.98, 6.323], [3.716, 9.774, 16.62], [2.606, 9.282, 11.326], [6.965, 6.523, 7.073], [9.092, 10.074, 9.912], [4.876, 4.701, 9.797], [1.014, 6.358, 9.502], [5.476, 10.496, 8.673], [8.149, 6.812, 9.492], [4.266, 1.364, 6.711], [8.49, 2.088, 7.08], [3.159, 6.142, 6.055], [2.283, 10.496, 5.74], [4.824, 0.169, 10.108], [1.447, 5.168, 11.752], [9.595, 0.905, 10.684], [5.296, 6.002, 10.694], [9.384, 10.019, 6.7], [2.674, 8.983, 6.253], [4.204, 9.258, 6.831], [2.622, 1.268, 6.723], [8.585, 3.684, 6.737], [8.774, 4.814, 7.917], [2.877, 6.382, 7.642], [2.207, 1.301, 9.896], [6.706, 0.15, 6.504], [2.934, 7.616, 5.371], [1.292, 8.655, 7.085], [9.284, 1.493, 13.171], [8.154, 0.487, 7.231], [1.854, 2.555, 6.145], [8.421, 9.015, 10.94], [3.254, 4.76, 9.586], [3.922, 7.974, 14.76], [5.337, 3.414, 10.677], [9.471, 7.399, 7.303], [6.093, 2.284, 11.578], [7.084, 4.106, 6.146], [7.453, 6.802, 12.047], [9.125, 2.108, 11.669], [5.963, 0.719, 11.104], [1.924, 7.823, 11.382], [10.009, 3.853, 5.89], [5.543, 4.683, 8.293], [5.276, 10.214, 13.914], [9.946, 6.918, 11.518], [8.507, 7.39, 10.957], [3.02, 9.575, 12.854], [4.354, 8.944, 13.548], [2.164, 1.002, 8.283], [5.813, 6.562, 12.129], [2.068, 5.464, 8.706], [10.0, 3.448, 11.59], [3.781, 1.398, 10.173], [5.748, 2.267, 13.156], [8.352, 6.4, 7.936], [6.032, 5.204, 6.82], [10.206, 9.215, 9.077], [9.834, 4.259, 22.725], [2.328, 11.12, 22.106], [10.416, 2.817, 20.624], [0.728, 1.085, 18.526], [8.192, 7.962, 19.067], [0.611, 3.638, 15.584], [3.771, 9.52, 22.555], [1.529, 7.341, 15.589], [5.534, 6.712, 21.468], [1.994, 11.005, 20.091], [10.413, 9.604, 24.37], [6.347, 4.604, 21.511], [2.359, 2.525, 24.031], [3.54, 2.483, 22.368], [5.267, 10.586, 17.844], [3.038, 6.148, 20.451], [6.542, 3.088, 16.673], [4.588, 4.302, 22.521], [9.146, 2.341, 22.521], [1.674, 7.701, 20.183], [10.742, 7.375, 18.679], [7.27, 5.676, 23.266], [6.419, 0.997, 21.455], [9.376, 5.913, 14.962], [10.225, 7.954, 22.484], [7.672, 8.666, 24.296], [6.396, 7.54, 23.345], [3.498, 0.841, 18.696], [10.339, 11.095, 22.23], [1.964, 4.476, 22.232], [2.44, 9.571, 24.185], [7.183, 3.037, 22.334], [6.475, 9.192, 16.99], [1.086, 7.846, 23.945], [2.182, 7.735, 22.246], [2.602, 2.575, 20.467], [6.49, 8.164, 20.295], [7.705, 3.961, 15.289], [2.352, 5.951, 24.254], [4.228, 2.92, 18.985], [8.39, 2.99, 17.551], [5.893, 1.9, 18.237], [10.106, 9.318, 18.227], [3.187, 9.318, 20.589], [9.179, 6.163, 22.486], [2.848, 7.714, 18.424], [1.278, 4.232, 20.162], [8.736, 10.659, 18.442], [9.344, 1.936, 18.999], [3.483, 6.096, 22.546], [0.971, 4.308, 23.926], [2.751, 4.365, 18.672], [8.842, 9.463, 22.891], [10.355, 2.343, 24.213], [9.425, 4.466, 16.34], [10.755, 6.002, 20.796], [5.889, 7.151, 18.558], [7.839, 11.256, 22.889], [4.148, 5.887, 18.605], [10.375, 6.134, 24.266], [6.615, 6.792, 15.694], [5.856, 9.311, 22.108], [7.911, 7.94, 21.778], [0.627, 9.476, 20.025], [4.401, 7.687, 23.606], [4.767, 0.944, 22.793], [3.866, 6.548, 16.688], [8.112, 5.444, 20.721], [9.313, 6.068, 19.214], [5.988, 10.035, 19.663], [5.279, 4.595, 19.753], [1.147, 11.193, 23.819], [1.277, 9.35, 17.048], [10.158, 9.255, 14.038], [10.377, 4.496, 18.48], [5.721, 1.494, 15.723], [1.585, 2.938, 13.14], [3.495, 1.7, 14.258], [10.174, 7.627, 15.128], [7.3, 7.593, 17.142], [8.102, 1.625, 20.495], [8.906, 0.534, 15.777], [5.078, 2.327, 20.759], [7.565, 5.621, 14.243], [4.569, 6.007, 14.964], [10.036, 10.958, 14.504], [2.088, 0.691, 17.005], [2.807, 8.115, 16.536], [5.104, 4.265, 17.298], [8.224, 5.814, 17.514], [5.72, 5.588, 13.4], [8.954, 8.257, 16.626], [2.292, 3.051, 15.004], [3.228, 4.507, 14.797], [5.133, 7.987, 12.483], [2.856, 2.49, 16.626]]}, "run_times": ["melt and quench of 2 cells with the learned potential PET-MAD, 64 runs (168 atoms): 2,163 to 6,279 s each on 4 vCPUs (AMD EPYC, Intel Xeon).", "r²SCAN relaxation, 128 runs (168 atoms): 108 to 1,215 s each on 16 vCPUs (AMD EPYC, Intel Xeon).", "HSE06 single point, 4 runs (168 atoms): 489 to 774 s each on 16 vCPUs (AMD EPYC)."]}